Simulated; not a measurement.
{"material": "amorphous Si₂₇Te₇₃", "family": "selector and phase-change alloys", "design": {"base": "Te", "second": "Si", "second_percent": 27, "third": null, "third_percent": 0, "fourth": null, "fourth_percent": 0}, "nominal_atomic_percent": {"Si": 27.0, "Te": 73.0}, "method": "One cell of this glass, which learned potentials quenched from the melt and DFT then relaxed. One cell's values scatter about the glass's. The melts were cooled under a load, which was chosen to bring six trial glasses near their measured densities. So fast a quench leaves more disorder than a real glass has, and the composition may really crystallise or unmix. VASP then calculated the cells in r²SCAN+rVV10 at one k-point, without spin. A cell counts as relaxed if no force is over 0.15 eV/Å. A learned potential proposes how the ions follow a strain or a field, and directions in which it slides are pinned. That can leave one cell's modulus a fifth too high. The moduli are Voigt's averages, an upper bound. Neighbours are counted within 0.4 Å of the sum of their covalent radii but not across four-membered rings, and their means are over the atoms. The mean bond length averages each kind of bond's median. The formation energy is from the elements' crystals and molecules, whose runs had their own cutoff and k-meshes, with no correction. The electrons' responses are plain r²SCAN's. The spectrum is of independent electrons on a finer mesh, with the empty bands raised by HSE06's shift. Tauc's line is fitted where α is 100,000 to 400,000 per cm. The index is at 1550 nm, from that spectrum alone. The index leaves out the defects' absorption, below the Tauc gap or under 0.25 eV in r²SCAN. A nearly gapless cell's index can be a fifth from the others'.", "check_against_measurements": {"summary": "Against measurements on chalcogenide films and glasses, this method's mean error, and its root-mean-square error in a change, were: density 3% low and 4% (32 cases, and 1 with no value); Young's modulus 14% low and 20% (32 cases); index 7% high and 11% (18 cases); dielectric constant κ 4% high and 24% (8 cases, and 2 with no value); Tauc gap 22% low and 29% (27 cases). Over amorphous materials of all sorts, they were 1% high and 2% for 50 bond lengths, and 1% high and 13% for 53 coordination numbers. Between like materials the Tauc gap did no better than predicting no change. There were too few cases to judge dielectric constant κ. No formation energy or thermal conductivity was compared.", "properties": {"density": {"bar": "met", "least_change_taken_as_resolved": "10%"}, "Young's modulus": {"bar": "missed, with an error in a change of 20%, against a bar of 13% and 44% for predicting no change", "least_change_taken_as_resolved": "22%"}, "refractive index": {"bar": "missed, with an error in a change of 11%, against a bar of 3.5% and 22% for predicting no change", "least_change_taken_as_resolved": "13%"}, "mean bond length": {"bar": "missed, with an error in a change of 2.7% among films, against a bar of 2% and 22% for predicting no change", "least_change_taken_as_resolved": "4%"}, "mean coordination number": {"bar": "missed, with an error in a change of 13% (15% among films), against a bar of 10% and 69% for predicting no change", "least_change_taken_as_resolved": "17%"}}, "failed": {"Tauc gap, between like materials": "an error in a change of 29%, against a bar of 9% and 24% for predicting no change"}}, "atoms_in_the_cell": {"Si": 27, "Te": 73}, "density_g_per_cm3": 4.631, "youngs_modulus_gpa": 16.107, "mean_coordination": 2.6, "mean_bond_length_angstrom": 2.591, "formation_energy_ev_per_atom": 0.04, "refractive_index": 3.244, "tauc_gap_ev": 1.037, "bulk_modulus_gpa": 12.421, "shear_modulus_gpa": 6.273, "hse06_gap_between_levels_at_gamma_ev": 0.804, "failures": ["It gave no response to a field. Its Born charges missed their sum rule by over 0.1 e an atom, as a stalled run's can, and it is left out."], "structure_from_the_learned_potential": {"cubic_cell_side_angstrom": 15.246, "positions_angstrom": {"Si": [[0.829, 7.132, 11.577], [11.059, 12.961, 9.387], [2.266, 0.755, 4.408], [0.187, 0.87, 5.568], [10.74, 4.05, 2.799], [0.396, 6.57, 3.726], [6.977, 14.101, 14.945], [9.318, 3.582, 6.312], [1.171, 9.444, 8.597], [1.517, 12.777, 5.886], [2.048, 10.578, 6.673], [1.337, 7.568, 13.838], [11.296, 3.895, 14.265], [7.406, 13.35, 11.226], [12.896, 14.093, 12.585], [8.011, 8.194, 10.996], [9.67, 5.85, 1.683], [5.514, 10.637, 5.969], [14.138, 3.415, 4.417], [6.318, 5.764, 10.012], [7.231, 8.323, 3.502], [14.608, 12.729, 14.614], [1.815, 4.068, 13.211], [4.257, 0.521, 1.379], [7.344, 10.36, 13.777], [12.307, 4.911, 4.341], [6.905, 2.681, 8.4]], "Te": [[1.465, 8.287, 2.231], [7.33, 13.75, 8.779], [11.14, 5.317, 6.537], [1.796, 1.342, 10.065], [3.456, 10.064, 4.539], [14.849, 10.053, 5.54], [5.908, 11.348, 11.897], [7.405, 5.499, 0.678], [8.72, 6.291, 9.492], [13.098, 3.414, 12.561], [5.69, 9.158, 15.211], [12.769, 14.72, 10.126], [7.748, 10.169, 9.389], [10.232, 13.825, 7.154], [8.098, 0.301, 1.405], [14.764, 7.663, 0.34], [0.611, 4.254, 2.783], [2.696, 8.5, 10.396], [0.158, 12.149, 3.839], [11.319, 6.293, 15.06], [3.036, 2.24, 7.472], [1.768, 0.444, 1.937], [4.058, 7.34, 6.168], [3.377, 14.349, 9.765], [6.914, 4.432, 6.572], [10.325, 1.511, 11.618], [6.459, 10.522, 2.465], [13.792, 7.983, 11.063], [9.54, 2.296, 4.159], [14.603, 7.657, 8.346], [10.498, 11.644, 3.934], [4.351, 5.538, 8.387], [3.707, 2.792, 4.609], [7.04, 12.258, 4.949], [4.653, 13.456, 0.429], [9.949, 9.628, 7.738], [9.072, 3.442, 13.17], [9.334, 2.043, 8.325], [12.084, 10.653, 9.154], [13.174, 11.587, 12.887], [5.953, 1.108, 3.202], [4.863, 2.492, 15.191], [14.959, 3.843, 14.589], [10.98, 15.173, 13.857], [1.272, 6.461, 6.09], [1.269, 11.452, 0.383], [13.596, 1.016, 3.83], [11.765, 2.489, 1.093], [1.962, 12.49, 11.188], [15.212, 14.262, 7.251], [2.085, 9.971, 13.361], [9.774, 12.454, 11.507], [5.429, 0.717, 7.746], [9.73, 7.963, 3.09], [6.024, 3.348, 10.669], [6.931, 8.449, 6.07], [8.644, 12.196, 14.911], [15.0, 3.038, 6.779], [12.174, 10.949, 1.895], [9.308, 8.894, 13.025], [5.99, 6.175, 2.97], [12.392, 12.882, 5.634], [0.036, 11.554, 9.452], [13.187, 7.233, 3.871], [3.602, 14.023, 5.247], [5.869, 7.261, 11.971], [15.033, 15.006, 13.605], [4.331, 11.164, 8.1], [12.964, 13.508, 1.134], [3.195, 1.948, 12.993], [6.789, 0.043, 12.691], [1.261, 4.735, 10.856], [3.127, 5.861, 14.463]]}}, "structure_relaxed_by_dft": {"cubic_cell_side_angstrom": 15.343, "positions_angstrom": {"Si": [[0.92, 7.195, 11.531], [10.903, 13.012, 9.646], [2.229, 0.763, 4.321], [0.224, 0.863, 5.57], [10.946, 4.053, 2.761], [0.524, 6.624, 3.605], [6.982, 14.05, 0.098], [9.653, 3.628, 6.337], [1.194, 9.776, 8.65], [1.537, 12.88, 5.988], [2.467, 10.909, 6.945], [1.365, 7.651, 13.812], [11.39, 3.802, 14.296], [7.385, 13.287, 11.743], [12.968, 14.159, 12.515], [8.015, 8.091, 11.356], [9.844, 5.821, 1.64], [5.731, 10.755, 5.956], [14.375, 3.47, 4.326], [6.207, 5.743, 9.981], [7.392, 8.316, 3.557], [14.654, 12.884, 14.731], [1.851, 4.109, 13.113], [4.206, 0.553, 1.38], [7.233, 10.235, 14.124], [12.551, 4.951, 4.275], [7.084, 2.734, 8.238]], "Te": [[1.488, 8.428, 2.138], [7.16, 14.28, 9.456], [11.515, 5.304, 6.548], [1.879, 1.463, 9.98], [3.55, 10.228, 4.67], [13.721, 10.915, 5.819], [5.932, 11.227, 12.135], [7.525, 5.426, 0.775], [8.656, 6.408, 9.556], [13.121, 3.165, 12.555], [5.479, 9.107, 0.159], [12.643, 14.835, 10.072], [8.183, 10.247, 9.916], [9.208, 13.193, 7.79], [8.177, 0.127, 1.703], [14.905, 7.841, 0.237], [0.631, 4.327, 2.581], [2.733, 8.583, 10.299], [0.224, 11.884, 4.051], [11.467, 6.214, 15.043], [3.066, 2.209, 7.286], [1.7, 0.475, 1.848], [4.17, 7.399, 6.131], [3.539, 14.617, 9.611], [7.373, 4.698, 6.66], [10.221, 1.528, 11.54], [6.365, 10.452, 2.543], [13.962, 8.059, 11.033], [9.69, 2.384, 4.16], [14.616, 8.092, 8.312], [10.222, 11.755, 3.586], [4.472, 5.394, 8.153], [3.592, 2.889, 4.398], [7.105, 12.477, 4.853], [4.61, 13.488, 0.692], [10.392, 9.092, 8.576], [9.126, 3.411, 13.217], [9.495, 1.871, 8.157], [12.324, 10.967, 9.364], [13.331, 11.697, 12.925], [5.857, 1.331, 3.203], [4.841, 2.436, 15.219], [15.021, 4.131, 14.379], [10.655, 14.81, 13.495], [1.34, 6.818, 5.984], [1.306, 11.602, 0.22], [13.726, 1.075, 3.833], [11.885, 2.437, 1.024], [2.377, 12.78, 11.284], [0.019, 14.405, 7.3], [2.103, 10.084, 13.321], [9.796, 12.346, 11.924], [5.593, 0.965, 7.223], [9.889, 7.97, 3.011], [6.132, 3.266, 10.537], [7.142, 8.585, 6.107], [8.553, 12.053, 15.3], [15.254, 3.104, 6.716], [12.242, 10.973, 1.842], [9.188, 8.708, 13.5], [6.176, 6.134, 3.101], [11.846, 12.911, 5.557], [0.243, 11.842, 9.799], [13.418, 7.288, 3.843], [3.562, 14.076, 5.047], [5.777, 7.147, 12.053], [14.91, 15.217, 13.69], [4.657, 11.276, 8.214], [13.079, 13.542, 1.234], [3.245, 1.991, 12.906], [6.853, 15.25, 13.166], [1.493, 4.856, 10.74], [3.05, 5.853, 14.555]]}}, "run_times": ["melt and quench on a learned NEP in LAMMPS, and an anneal on PET-MAD-S 1.6, 6 runs (100 atoms): 823 to 948 s each on 4 vCPUs (AMD EPYC).", "r²SCAN+rVV10 relaxation in VASP, 6 runs (100 atoms): 838 to 2,478 s each on 16 vCPUs (AMD EPYC, Intel Xeon).", "r²SCAN response to a field in VASP, with no result, 2 runs: 118 to 136 s each on 16 vCPUs (AMD EPYC).", "r²SCAN+rVV10 elastic constants in VASP, 6 runs (100 atoms): 855 to 1,557 s each on 16 vCPUs (AMD EPYC, Intel Xeon).", "HSE06 levels in VASP, 4 runs (100 atoms): 209 to 2,156 s each on 16 vCPUs (AMD EPYC).", "r²SCAN optical spectrum in VASP, 4 runs (100 atoms): 556 to 1,033 s each on 16 vCPUs (AMD EPYC, Intel Xeon).", "r²SCAN response to a field in VASP, 2 runs (100 atoms): 2,462 to 8,474 s each on 16 vCPUs (AMD EPYC).", "r²SCAN+rVV10 force constants in VASP (100 atoms): 828 s on 16 vCPUs (AMD EPYC)."]}